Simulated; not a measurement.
{"formula": "CuZnP4O12", "space_group": "C2/c", "property": "altermagnetism and spin splitting", "method": {"name": "r²SCAN+U (U = 3 eV on Cu)", "program": "dft", "known_error": "Its classing of a given order agreed with a second analysis for all 137 antiferromagnets in our tests, and r²SCAN overstated the largest splitting by 40% in the one metal that we set against photoemission (Yang et al., arXiv:2405.12575)."}, "notes": ["These values belong to the calculated collinear order, which may well not be the real one, and another order would have others.", "The remaining notes are on the crystal's structure and ground state.", "In our tests on ten oxides and oxychlorides of divalent Cu, the gap in r²SCAN with a U missed measured ones by 0.4 eV on average, and was from 1.0 too narrow to 0.4 too wide.", "r²SCAN+U can choose the wrong magnetic order, or give one to a crystal that really has none."], "caution": "Some of these results are doubtful; see the notes after them.", "structure": {"cell": {"a": 12.178, "b": 8.193, "c": 9.668, "beta": 118.99}, "sites": [["Cu", "4c", 0.25, 0.25, 0], ["Zn", "4e", 0, 0.5557, 0.25], ["P", "8f", 0.0091, 0.2372, 0.4742], ["P", "8f", 0.1956, 0.0014, 0.6949], ["O", "8f", 0.0398, 0.3825, 0.4107], ["O", "8f", 0.0386, 0.2549, 0.9096], ["O", "8f", 0.088, 0.1253, 0.1701], ["O", "8f", 0.1313, 0.1234, 0.549], ["O", "8f", 0.205, 0.4136, 0.8278], ["O", "8f", 0.2384, 0.0817, 0.8488]], "relaxed_in": "r²SCAN+U (U = 3 eV on Cu)", "starting_structure": "a calculated one from the Materials Project"}, "values": {"is_altermagnet": true, "largest_spin_moment_within_a_sphere_μB": 0.8, "wave_type": "d", "mean_splitting_in_the_top_1_eV_of_filled_states_eV": 0.023, "mean_splitting_in_the_bottom_1_eV_of_empty_states_eV": 0.003, "largest_splitting_in_those_filled_states_eV": 0.253, "is_clearly_below_other_sorts_of_order": false, "best_other_order_less_best_altermagnet_meV_per_magnetic_atom": 0.0}, "ground_state": {"method": "r²SCAN+U", "program": "dft", "energy_above_hull_meV_per_atom": 7, "magnetic_order": "antiferromagnetic"}, "notes_on_the_results": {"notes": ["In the calculated order, spins are opposed in all of the Cu–Cu pairs at 5.65 Å and in all at 6.34 Å. The real crystal's pattern can be another.", "It is an altermagnet, of d-wave type. No translation or inversion takes one spin's atoms to the other's, but a twofold rotation does. So the two spins' bands are split, with a sign that changes across two surfaces through Γ. Of the orders that were searched, the best that isn't an altermagnet lies within 0.5 meV per Cu of it, which is too close to rank. That compares the best order of each sort on the structure and k-points of the search's rougher runs, and so leaves out what each gains by relaxing. An order that alternates from cell to cell is no altermagnet. For each of the 5 distinct ways to double the cell, the one that is most like this order was also run, with no atom moved from this order's own relaxed structure. The lowest of those, which alternates across the (100) planes, lies within 0.5 meV per Cu of it, which is too close to rank. The energy that is given for the best other order counts the lowest of the doubled cells too.", "The splittings leave out spin–orbit coupling, and are between each band and the same band of the other spin at its k-point. A mean splitting is over a mesh of 251 k-points that is skewed to keep off the planes where symmetry allows no splitting. The largest splitting found in the top 1 eV of the filled states is 0.25 eV, between −0.43 and −0.17 eV from the valence top, at the zone-boundary point k = (0.5, 0.5, 0). Bands are paired in order of energy, which understates a splitting where they cross. Here k is in the reciprocal axes of the conventional cell."]}, "run_times": {"this_property": ["r²SCAN+U single point with band energies (36 atoms, 100 k-points, bands at 125 k-points, spin-polarised): 86 s on 16 vCPUs (AMD EPYC).", "r²SCAN+U single point, 6 runs (spin-polarised): from 28 s (36 atoms, 4×4×4 k-mesh) to 76 s (72 atoms, 32 k-points) on 16 vCPUs (AMD EPYC), summing to 4.7 min.", "Together these used 99 vCPU-minutes."]}}